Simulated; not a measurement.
{"material": "amorphous Sn₈₀In₁₂W₈ oxide", "nominal_atomic_percent": {"In": 3.97, "O": 66.89, "Sn": 26.49, "W": 2.65}, "how_its_cells_were_made": "The learned potential PET-MAD-S 1.6 cooled 6 melts of about 100 atoms (starting temperature 3300 to 3700 K) at 72 to 82 K/ps, with its pressure corrected to DFT's, to 45% of their starting temperature, and then to 300 K in a few ps. VASP, in r²SCAN+rVV10 without spin, then relaxed each glass's atoms and volume at 0 K. Springs kept the hot anions from pairing. So fast a quench leaves more disorder than a real glass has, and the composition may really crystallise or unmix.", "cell": "Number 5 of 6. One cell's values scatter about the glass's.", "atoms_in_the_cell": {"In": 4, "O": 66, "Sn": 27, "W": 2}, "structure": {"method": "A learned potential's quench, last relaxed in r²SCAN+rVV10 by our DFT code.", "cubic_cell_side_angstrom": 10.824, "positions_angstrom": {"In": [[9.54, 8.8, 5.84], [6.55, 5.61, 9.36], [9.96, 0.3, 8.54], [6.25, 8.36, 1.05]], "O": [[1.03, 10.07, 9.11], [1.03, 2.84, 2.45], [10.68, 8.29, 10.59], [5.57, 9.44, 2.79], [1.71, 1.7, 0.27], [7.15, 1.71, 0.01], [5.49, 1.38, 5.52], [9.77, 0.07, 5.61], [5.35, 4.15, 10.27], [2.98, 10.78, 5.79], [0.45, 0.41, 3.59], [5.48, 10.06, 0.15], [7.76, 7.41, 6.36], [8.36, 8.54, 0.74], [3.16, 8.14, 3.8], [6.42, 9.98, 7.76], [4.44, 3.59, 7.37], [7.79, 1.8, 4.81], [4.63, 7.14, 1.89], [7.77, 4.08, 8.51], [9.51, 9.1, 7.92], [5.83, 1.77, 2.64], [10.21, 2.73, 5.41], [9.75, 6.65, 1.67], [9.8, 1.85, 10.14], [8.97, 4.84, 3.49], [9.61, 5.15, 6.4], [6.39, 4.29, 2.66], [5.55, 1.48, 8.39], [2.93, 1.65, 8.17], [2.48, 6.72, 6.0], [10.19, 7.03, 4.95], [0.06, 4.32, 0.15], [5.13, 6.32, 7.82], [8.29, 1.47, 7.56], [0.51, 1.27, 7.38], [6.78, 6.41, 0.51], [4.95, 8.65, 5.7], [7.59, 9.87, 5.06], [4.53, 1.8, 0.3], [8.04, 4.02, 0.69], [3.47, 3.95, 1.93], [7.89, 10.68, 2.14], [4.29, 3.56, 4.82], [2.87, 8.24, 10.53], [9.28, 2.01, 2.54], [2.9, 9.96, 1.59], [3.17, 8.69, 7.82], [9.26, 6.14, 9.71], [1.07, 6.94, 8.78], [2.5, 3.83, 9.58], [1.13, 4.67, 4.14], [7.24, 6.92, 3.47], [7.26, 4.22, 5.62], [10.48, 10.43, 1.2], [1.92, 4.52, 6.91], [3.15, 1.27, 2.95], [8.37, 10.39, 9.89], [10.35, 3.6, 8.26], [2.08, 2.27, 5.37], [0.92, 9.23, 5.94], [1.88, 6.05, 0.97], [9.43, 9.0, 3.44], [0.87, 8.29, 2.21], [5.17, 6.04, 5.0], [6.93, 7.73, 9.09]], "Sn": [[2.77, 7.83, 1.76], [8.85, 8.2, 9.56], [0.69, 5.72, 5.79], [8.81, 3.31, 6.78], [1.93, 3.67, 0.7], [6.0, 3.09, 1.05], [1.37, 2.97, 8.05], [3.98, 5.3, 6.41], [4.27, 2.75, 9.3], [7.9, 5.63, 1.94], [2.85, 8.75, 5.73], [0.94, 0.48, 5.55], [6.47, 0.25, 9.57], [10.32, 3.4, 3.59], [8.27, 5.99, 5.07], [8.82, 0.32, 3.82], [2.71, 3.2, 3.62], [4.63, 0.25, 1.89], [6.23, 3.01, 4.27], [8.86, 0.91, 0.8], [9.21, 3.8, 9.9], [7.07, 0.46, 6.32], [1.47, 0.59, 1.88], [6.08, 8.03, 7.23], [5.2, 7.67, 3.85], [3.8, 1.77, 6.36], [0.21, 6.31, 10.73]], "W": [[1.9, 8.54, 9.08], [9.98, 8.62, 1.8]]}}, "density": {"method": "The volume that VASP's r²SCAN+rVV10 gave after the learned potential's quench.", "known_error": "It was 4% from the measured density (root mean square) in 45 oxide glasses and dense films.", "g_per_cm3": 6.66}, "thermal_conductivity": {"method": "Calculated by the harmonic theory of Allen and Feldman, in r²SCAN+rVV10 without spin, by our plane-wave PAW DFT code. That relaxed the cell's atoms again at its volume, to 0.003 eV/Å, and found its force constants by perturbation theory, at 500 eV and Γ. They were interpolated to 4×4×4 wavevectors, with the long-ranged forces of the Born charges. A mode's diffusivity sums its couplings to the others by the heat flux, and we gave that sum's delta function a Gaussian's standard deviation of 1.1 meV, which is four spacings of the lower half of the modes. The modes have Bose–Einstein statistics, and the structure is frozen at every temperature. Anharmonicity, the long free paths of sound waves, any electrons' heat and a film's interfaces are left out.", "known_error": "It usually reads low, and it failed its check on films. For about 55 bulk oxide glasses at room temperature, it gave a median 0.8 of the measured value, and 0.65 to 1.1 for eight in ten. About a quarter of those were measured as diffusivities, which we multiplied by our own heat capacities. For 19 oxide and nitride films the median was 0.8 too, but that range was 0.5 to 1.6, and it predicted the changes between one laboratory's films no better than assuming none. In–Zn and In–Ga–Zn oxides read 0.45 to 0.75, and no oxide of Hf or Zr could be checked. Other temperatures are nearly unchecked, and the cold values can be much lower still, as Si₃N₄'s was at 100 K.", "at_300_k_w_per_m_k": 0.761, "along_x_y_and_z_at_300_k_w_per_m_k": [0.691, 0.82, 0.771], "by_temperature_w_per_m_k": {"100 K": 0.405, "150 K": 0.543, "200 K": 0.641, "250 K": 0.711, "300 K": 0.761, "400 K": 0.822, "500 K": 0.855, "600 K": 0.875}}, "dielectric_response": {"method": "Perturbation theory in r²SCAN+rVV10 by our DFT code, on a shifted 2×2×2 mesh, with the ions' part from the harmonic modes at Γ. One soft mode can dominate that part in a cell.", "known_error": "These weren't themselves checked against measurements. In 356 oxide cells both constants were a median 2% above those of a method in VASP, whose static constant erred by about 25% against measured oxides. That one was 1.6 to 1.8 times too high for five of nine films with much La or Zr, and only 0.4 to 0.6 of the four highest measured constants, those of Nb₂O₅, SrTa₂O₆, LaLuO₃ and a bismuth borate.", "electronic_dielectric_constant": 4.32, "static_dielectric_constant": 16.0, "mean_born_charges_e": {"In": 3.55, "O": -2.07, "Sn": 4.14, "W": 5.37}}, "run_times": ["r²SCAN+rVV10 relaxation, perturbation theory with a field and Allen–Feldman sums in our DFT code (99 atoms): 673 s on 16 vCPUs (AMD EPYC)."]}